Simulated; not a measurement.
{"formula": "SrPtPuO6", "space_group": "P-31c", "property": "band gap", "method": {"name": "HSE06, without phonons or spin–orbit coupling", "program": "dft", "known_error": "We have no test on such magnets, and in our tests on four magnetic dioxides of actinides HSE06 missed the measured gap by 0.3 eV on average."}, "notes": ["The least direct gap is taken within one spin.", "Spin–orbit coupling, which is left out, splits a partly filled f shell, and may change this gap markedly.", "The remaining notes are on the crystal's structure and ground state.", "A partly filled 5f shell has several states in r²SCAN, and a calculation can end in one that is up to 0.1 eV per atom above the lowest, with another gap and another ranking of the magnetic orders.", "r²SCAN puts the filled 5f levels of plutonium too high and the empty ones too low, so the real gap may be much wider than r²SCAN's, as it was by 1.5 to 2 eV in our tests of three dioxides.", "r²SCAN can choose the wrong magnetic order, or give one to a crystal that really has none."], "caution": "The crystal's structure or ground state is in some doubt; see the notes after the results.", "structure": {"cell": {"a": 5.311, "c": 11.055}, "sites": [["Sr", "2b", 0, 0, 0], ["Pt", "2c", "1/3", "2/3", 0.25], ["Pu", "2d", "2/3", "1/3", 0.25], ["O", "12i", 0.0094, 0.3632, 0.1479]], "relaxed_in": "r²SCAN", "starting_structure": "a calculated one from the Alexandria database"}, "values": {"band_gap_eV": 2.04, "gap_type": "indirect", "valence_top_at": "Γ", "conduction_bottom_at": "M", "least_direct_gap_eV": 2.15, "least_direct_gap_at": "Γ", "band_gap_with_spin_orbit_eV": null}, "ground_state": {"method": "r²SCAN", "program": "dft", "energy_above_hull_meV_per_atom": 72, "band_gap_eV": 0.75, "band_gap_with_spin_orbit_eV": 0.69, "magnetic_order": "ferromagnetic", "kind_of_order_is_decided_in_this_method": false}, "notes_on_the_results": {"notes": ["Both edges belong to the majority spin.", "HSE06 with spin–orbit coupling isn't set up here for magnets. The change that the coupling makes in r²SCAN would leave a gap of 1.98 eV, but what it does to this partly filled shell there needn't hold in HSE06.", "The remaining notes are on the crystal's structure and ground state.", "The ground state's moments on plutonium are the spins alone, without the orbital moments that spin–orbit coupling brings. The real moments on plutonium, and their order, may be quite different, or they may vanish.", "The magnetic order is undecided, since the lowest states are too close to rank with confidence.", "A distortion to a lower symmetry strains the crystal by up to 0.2% and shifts atoms by up to 0.03 Å, which is averaged out in the structure that is given."]}, "run_times": {"this_property": ["HSE06 single point with band energies, 2 runs (18 atoms, 30 k-points, bands at 7 k-points, spin-polarised): 12 to 25 min each on 16 vCPUs (Intel Xeon).", "PBEsol+U single point, 2 runs (18 atoms, 12 k-points, spin-polarised): 17 to 45 s each on 4 vCPUs (Intel Xeon).", "PBEsol+U search for the lowest filling of the orbitals (18 atoms, 12 k-points, spin-polarised, light settings): 4.9 min on 4 vCPUs (Intel Xeon).", "Together these used 10 vCPU-hours."]}}